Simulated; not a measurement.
{"formula": "Zr3Se", "space_group": "Pnma", "property": "dilute substitutional solute", "of": {"solute": "Te"}, "method": {"name": "r²SCAN supercell, relaxed in a fixed cell and corrected for its strain", "program": "dft", "known_error": "In pure non-magnetic metals, plain r²SCAN missed 22 measured heats of solution by 0.13 eV on average and up to 0.5, 32 changes of volume by 0.6 Å³ and up to 3.8, with transition metals' the worst, and 18 bindings with a vacancy by 0.07 eV and up to 0.2, and all three heats at saturation were 0.3 to 0.7 eV too high; no compound was checked."}, "notes": ["One atom of Te took the place of one of Se or Zr in a supercell of 64 atoms that repeats every 11.4 Å, and the atoms were relaxed in the fixed cell. Each of three unlike sites was calculated.", "An element's sites are numbered in the order in which the structure lists them."], "values": {"replaces": "Se", "heat_of_solution_from_its_element_eV": -2.04, "chemical_potential_of_the_replaced_atom_for_that_heat_from_its_element_eV": -3.17, "heat_of_solution_at_saturation_eV": 0.27, "change_of_volume_Å3_per_solute_atom": 9.0}, "structure": {"cell": {"a": 6.708, "b": 8.734, "c": 5.679}, "sites": [["Zr", "4c", 0.0233, 0.25, 0.1267], ["Zr", "8d", 0.1995, 0.0402, 0.6282], ["Se", "4c", 0.3956, 0.25, 0.9047]], "relaxed_in": "r²SCAN", "starting_structure": "a calculated one from the Alexandria database"}, "ground_state": {"method": "r²SCAN", "program": "dft", "energy_above_hull_meV_per_atom": 9, "magnetic_order": "none"}, "notes_on_the_results": {"notes": ["Its heat of solution on Se is −2.04 eV, counted from trigonal Te (space group P3_121), so dissolving it gives off heat. That is for the growth of the host that favours the solute most, with a chemical potential, counted from the element at 0 K, of −3.17 eV for Se, in equilibrium with elemental Zr and solid Zr₂Se from the Materials Project. The heat would be 0.63 eV on Zr1 and 0.74 eV on Zr2, in the growth that favours each. At saturation the heat on Se is 0.27 eV, with chemical potentials, counted from the elements at 0 K, of −2.31 eV for Te and −3.17 eV for Se, in equilibrium with elemental Zr, solid Zr₂Se from the Materials Project and solid Zr₃Te from the Materials Project. The higher the heat at saturation, the less dissolves.", "With the Te on Se, relaxing moves the nearest atoms: 9 Zr by 0.07 Å outwards on average. The Te ends 0.06 Å off the site, and as nearest neighbours has 9 Zr at 2.83 to 3.15 Å. By the cell's stress and the host's bulk modulus, each atom of Te would swell the crystal by 9.0 Å³, or 43% of a mean atom's volume. For the fixed cell's strain, 0.01 eV has been taken off its energy there. This state has no moments, and no run started with one on the solute.", "On Zr1 the Te would change the volume by +7.6 Å³, ends 0.54 Å off the site, and has 7 Zr at 2.90 to 3.26 Å and 3 Se at 3.01 to 3.36 Å. On Zr2 it would change the volume by +12.6 Å³, ends 1.11 Å off the site, and has 6 Zr at 2.78 to 3.21 Å and 2 Se at 3.03 to 3.26 Å.", "No site between the atoms was calculated. Each cell was relaxed again after the Te had been pushed 0.3 Å off its place, so that no symmetry could hold it. That gained no more than 0.02 eV. A lower form may still have been missed. Zero-point motion and the entropy of vibrations are left out."]}, "run_times": {"this_property": ["Choice of a supercell: 3 s on 16 vCPUs (AMD EPYC).", "r²SCAN single point, 9 runs: from 48 s (16 atoms, 500 k-points) to 12 min (64 atoms, 5×5×5 k-mesh) on 16 vCPUs (Intel Xeon), summing to 41 min.", "r²SCAN relaxation in a fixed cell, 9 runs (64 atoms, 16 k-points): from 95 s (5 steps) to 5.3 min (10 steps) on 16 vCPUs (Intel Xeon), summing to 26 min.", "Together these used 18 vCPU-hours.", "Its runs, timed or not, include those on the perfect crystal, but not any shared ones behind its elements' energies and its competing phases."]}}